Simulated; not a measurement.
{"formula": "TaCoIr", "space_group": "C2/m", "property": "plasma frequency and Fermi velocity", "method": {"name": "r²SCAN", "program": "The DFT code and BoltzTraP2 26.3.1", "known_error": "In our tests on 28 metals, its plasma frequencies missed the measured ones by 13% in the median and were mostly too high, most of all in the magnets Fe and FeSn, at 1.7 and 2.6 times the measured."}, "notes": ["BoltzTraP2 interpolated the bands from 642 irreducible k-points. The sums over the Fermi surface are at 300 K, without spin–orbit coupling. The plasma frequency is Drude's, unscreened. All electrons are taken to have one mean free path λ, which isn't calculated. Correlations that make electrons heavier are left out.", "These are the figures of the magnetic order that is given, and can change much with that order.", "The remaining notes are on the crystal's structure and ground state.", "r²SCAN can give a metal moments that are too large, or that the real one lacks, and can choose the wrong order."], "structure": {"cell": {"a": 8.255, "b": 4.113, "c": 5.283, "beta": 102.45}, "sites": [["Ta", "4i", 0.3578, 0, 0.194], ["Co", "2a", 0, 0, 0], ["Co", "2c", 0, 0, 0.5], ["Ir", "4i", 0.3152, 0, 0.6881]], "relaxed_in": "r²SCAN", "starting_structure": "a calculated one from the Alexandria database"}, "values": {"plasma_frequency_eV": 3.39, "rms_fermi_velocity_1e5_m_per_s": 3.69, "resistivity_times_mean_free_path_1e-16_ohm_m2": 17.8, "lowest_plasma_frequency_eV": 3.16, "highest_plasma_frequency_eV": 3.72, "resistivity_times_mean_free_path_along_best_axis_1e-16_ohm_m2": 15.3, "resistivity_times_mean_free_path_along_worst_axis_1e-16_ohm_m2": 20.0, "spin_polarisation_of_current_percent": 30}, "ground_state": {"method": "r²SCAN", "program": "dft", "energy_above_hull_meV_per_atom": 0, "magnetic_order": "ferromagnetic"}, "notes_on_the_results": {"notes": ["The plasma frequency is 3.72 eV at 6° from c, 3.27 along b and 3.16 at 6° from the normal to the bc plane, with a root mean square of 3.39.", "The resistivity times λ is 15.3 × 10⁻¹⁶ Ω m² at 4° from the normal to the ab plane, 18.8 along b and 20.0 at 4° from a, with a harmonic mean of 17.8.", "The mean plasma frequency is 2.73 eV for the majority spin and 2.00 eV for the minority spin, which add in squares. In these sums the two spins have 0.28 and 0.19 states per eV and atom, with root-mean-square velocities of 3.86 and 3.43 × 10⁵ m/s. With one relaxation time, the current's spin polarisation is 30%, in favour of the majority spin."]}, "run_times": {"this_property": ["r²SCAN single point with band energies, 3 runs (6 atoms, 1,152 k-points, spin-polarised): from 36 s (bands at 320 k-points) to 45 s (bands at 262 k-points) on 16 vCPUs (Intel Xeon), summing to 2.0 min.", "BoltzTraP2, band interpolation and Boltzmann transport, 2 runs (6 atoms, 8 bands): 7 s (262 irreducible k-points) and 11 s (642 irreducible k-points) on 4 vCPUs (AMD EPYC).", "Together these used 34 vCPU-minutes."]}}